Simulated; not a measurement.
{"formula": "Cs2ThBr4Cl2", "space_group": "C2/m", "property": "relaxed structure and formation energy", "method": {"name": "r²SCAN+rVV10", "program": "our DFT code"}, "notes": ["The values with spin–orbit coupling rest on a further run, with no atom moved. All the others leave it out. In our tests on ThN and ThTe, the coupling raised the formation energy by 0.01 eV per atom in our DFT code, but by 0.06 and 0.03 in VASP.", "The hull is built from a list of measured and predicted phases of these elements, in the same method. Most of those were relaxed by a learned potential and then loosely by DFT, which in a few left the potential's cell as it was.", "In our tests the cohesive energies of Th to Cm missed by up to 1 eV per atom.", "The formation energy is relative to bcc Cs, fcc Th, solid Br₂ and Cl₂ molecules.", "Our list of phases has no other structure of this formula, so none was compared.", "Thorium has no stable isotope, so this crystal is radioactive.", "The gap of a halide in r²SCAN+rVV10 is typically 25 to 35% too narrow, by our tests."], "values": {"formation_energy_eV_per_atom": -2.242, "energy_above_hull_meV_per_atom": 6, "cohesive_energy_eV_per_atom": 4.07, "band_gap_eV": 4.55, "gap_is_direct": false, "least_direct_gap_eV": 4.58, "density_g_per_cm3": 4.54, "volume_Å3_per_atom": 36.08, "magnetic_order": "none", "formation_energy_with_spin_orbit_eV_per_atom": -2.241, "band_gap_with_spin_orbit_eV": 4.47, "least_direct_gap_with_spin_orbit_eV": 4.48, "dimensions_of_bonding": 3, "is_polar": false, "nearest_neighbours_Å": {"Th–Cl": 2.67, "Th–Br": 2.84, "Cs–Cl": 3.67}, "neighbours": {"Cs": "4 Cl (1 at 3.67, 1 at 3.93 and 2 at 3.94 Å) and 8 Br at 3.77 to 3.92 Å [CsCl₄Br₈ anticuboctahedron]", "Th": "2 Cl at 2.67 Å and 4 Br at 2.84 Å [ThCl₂Br₄ octahedron]", "Br": "1 Th at 2.84 Å and 4 Cs at 3.77 to 3.92 Å", "Cl": "1 Th at 2.67 Å and 4 Cs (1 at 3.67, 1 at 3.93 and 2 at 3.94 Å)"}, "lowest_mixture_of_other_formulas": [{"formula": "Cs2ThBr6", "space_group": "P-3m1", "share_of_atoms": 0.667, "formation_energy_eV_per_atom": -2.087, "structure_is_by_analogy": true}, {"formula": "Cs2ThCl6", "space_group": "Cmcm", "share_of_atoms": 0.333, "formation_energy_eV_per_atom": -2.572, "structure_is_from": "our own calculations"}], "energy_above_that_mixture_meV_per_atom": 6}, "structure": {"cell": {"a": 13.27, "b": 7.882, "c": 6.212, "beta": 91.88}, "sites": [["Cs", "4i", 0.3314, 0, 0.7382], ["Th", "2a", 0, 0, 0], ["Br", "8j", 0.0906, 0.2596, 0.7546], ["Cl", "4i", 0.1666, 0, 0.2516]], "relaxed_in": "r²SCAN+rVV10", "before_relaxation": {"source": "a calculated one from the Alexandria database", "space_group": "C2/m", "cell": {"a": 13.693, "b": 8.078, "c": 6.632, "beta": 94.82}, "sites": [["Cs", "4i", 0.3353, 0, 0.716], ["Th", "2a", 0, 0, 0], ["Br", "8j", 0.0944, 0.255, 0.7874], ["Cl", "4i", 0.1533, 0, 0.2763]]}}, "notes_on_the_results": {"notes": ["DFT reaches this structure both by itself and after a learned potential has taken the relaxation's first steps. No distortion of lower symmetry was looked for, except any that an order of spins or orbitals brings, so the crystal may be unstable against one.", "No moments survive from a start with parallel spins.", "The band gap is indirect, from a point near k = (0.83, 0, −0.3) to the zone-boundary point k = (0, 0, 0.5). The least direct gap lies at a point near k = (0.76, 0, −0.32). Here k is in the reciprocal axes of the conventional cell."], "on_the_method": {"known_error": "On compounds with a large volume per atom in our tests, it missed measured formation enthalpies by 0.06 eV per atom and volumes by 1.7% on average. Its competing phases and elements may have used any of our builds. Put on one zero, their energies agreed within 0.13 meV per atom in nine of ten, but about one magnetic run in fifty ended in another state."}}, "run_times": {"relaxation_and_ground_state": ["The learned potential PET-MAD, first guess at the structure, which DFT may not use (9 atoms): 9 s on 4 vCPUs (AMD EPYC).", "Our DFT code, r²SCAN+rVV10 single point, 3 runs (9 atoms): from 6 s (24 k-points) to 28 s (30 k-points, spin-polarised) on 4 vCPUs (Intel Xeon), summing to 58 s.", "Our DFT code, r²SCAN+rVV10 relaxation, 2 runs (9 atoms): 7 s (30 k-points, 6 steps) and 7 s (120 k-points, 2 steps) on 16 vCPUs (Intel Xeon).", "Our DFT code, r²SCAN+rVV10 relaxation, 2 runs (9 atoms, 24 k-points): 13 s (6 steps) and 15 s (2 steps) on 4 vCPUs (Intel Xeon).", "Our DFT code, r²SCAN+rVV10 single point with band energies, 2 runs (9 atoms, 30 k-points): 8 s (bands at 68 k-points) and 12 s (bands at 44 k-points) on 16 vCPUs (Intel Xeon).", "Our DFT code, r²SCAN+rVV10 single point with band energies (9 atoms, 30 k-points, bands at 30 k-points): 14 s on 4 vCPUs (Intel Xeon).", "Our DFT code, r²SCAN+rVV10+SOC single point with band energies (9 atoms, 24 k-points, bands at 13 k-points): 11 s on 16 vCPUs (Intel Xeon).", "Together these used 19 vCPU-minutes."]}}